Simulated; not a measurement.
{"formula": "GdThAs2", "space_group": "R-3m", "property": "plasma frequency and Fermi velocity", "method": {"name": "r²SCAN+rVV10", "program": "Our DFT code and BoltzTraP2 26.3.1", "known_error": "In our tests on 28 metals, its plasma frequencies missed the measured ones by 13% in the median and were mostly too high, most of all in the magnets Fe and FeSn, at 1.7 and 2.6 times the measured."}, "notes": ["BoltzTraP2 interpolated the bands from 2130 irreducible k-points. The sums over the Fermi surface are at 300 K, without spin–orbit coupling, averaged over magnetic domains. The plasma frequency is Drude's, unscreened. All electrons are taken to have one mean free path λ, which isn't calculated. Correlations that make electrons heavier are left out.", "These are the figures of the magnetic order that is given, and can change much with that order."], "caution": "The crystal's structure or ground state is in some doubt; see the notes after the results.", "structure": {"cell": {"a": 4.199, "c": 20.455}, "sites": [["Gd", "3a", 0, 0, 0], ["Th", "3b", 0, 0, 0.5], ["As", "6c", 0, 0, 0.2517]], "relaxed_in": "r²SCAN+rVV10", "starting_structure": "a calculated one from the Alexandria database"}, "values": {"plasma_frequency_eV": 4.16, "rms_fermi_velocity_1e5_m_per_s": 6.72, "resistivity_times_mean_free_path_1e-16_ohm_m2": 19.6, "lowest_plasma_frequency_eV": 4.06, "highest_plasma_frequency_eV": 4.35, "resistivity_times_mean_free_path_along_best_axis_1e-16_ohm_m2": 18.3, "resistivity_times_mean_free_path_along_worst_axis_1e-16_ohm_m2": 20.4}, "ground_state": {"method": "r²SCAN+rVV10", "program": "our DFT code", "energy_above_hull_meV_per_atom": 2, "magnetic_order": "antiferromagnetic"}, "repeats": [{"of": "a sum over the Fermi surface", "report": ["Fermi surface at 300 K, on the structure that our DFT code relaxed, by BoltzTraP2 on VASP's bands in r²SCAN+rVV10 without spin–orbit coupling.", "The plasma frequency is 3.94 eV in the ab plane and 4.35 along c, with a root mean square of 4.08. The root-mean-square velocity is 6.58 × 10⁵ m/s. On its own k-mesh and at 300 K, this sum has 0.38 states per eV and atom at the Fermi level.", "With one mean free path for all electrons, the resistivity times that path is 21.3 × 10⁻¹⁶ Ω m² in the ab plane and 18.0 along c, with a harmonic mean of 20.1.", "Each run chooses its own uniform k-mesh, which here has 3,000 points, so part of any difference from another run may be the mesh's."], "run_times": {"this_calculation": ["BoltzTraP2, band interpolation and Boltzmann transport, 3 runs (8 atoms, 8 bands): from 6 s (282 irreducible k-points) to 9 s (791 irreducible k-points) on 4 vCPUs, summing to 22 s."]}}], "notes_on_the_results": {"notes": ["The plasma frequency is 4.06 eV in the ab plane and 4.35 along c, with a root mean square of 4.16. On their own k-mesh, these sums have 0.38 states per eV and atom at the Fermi level.", "The resistivity times λ is 20.4 × 10⁻¹⁶ Ω m² in the ab plane and 18.3 along c, with a harmonic mean of 19.6.", "The remaining notes are on the crystal's structure and ground state.", "r²SCAN+rVV10 can choose the wrong magnetic order in a metal."]}, "run_times": {"this_property": ["Our DFT code, r²SCAN+rVV10 single point with band energies, 8 runs (8 atoms, 1,024 k-points, spin-polarised): from 33 s (bands at 320 k-points) to 3.0 min (bands at 1,065 k-points) on 16 vCPUs, summing to 10 min.", "BoltzTraP2, band interpolation and Boltzmann transport, 4 runs (8 atoms, 8 bands): from 7 s (121 irreducible k-points) to 23 s (2,130 irreducible k-points) on 4 vCPUs (Intel Xeon), summing to 47 s.", "Together these used 2.7 vCPU-hours."]}}